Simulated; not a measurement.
{"formula": "BeN6O14", "space_group": "Fdd2", "property": "electric field gradients and quadrupole couplings", "method": {"name": "r²SCAN+rVV10", "program": "dft", "known_error": "In our tests on 74 crystals, 83 quadrupole couplings of various elements lay typically 10% from the measured ones, and within 25% four times in five, though small ones can be far off."}, "notes": ["The gradients are for atoms at rest. Vzz is the tensor's principal value of largest size. A coupling is the size of eQVzz/h, for the isotope's tabulated quadrupole moment Q (Stone, IAEA, INDC(NDS)-0833, 2021). A site's number counts its element's sites in the structure's order."], "caution": "Some of these results are doubtful; see the notes after them.", "values": {"sites": {"Be": {"Vzz_1e21_V_per_m2": -0.21, "asymmetry": 0.66, "isotope": "9Be", "quadrupole_coupling_size_MHz": 0.266, "highest_NQR_line_MHz": 0.142}, "N1": {"Vzz_1e21_V_per_m2": -12.5, "asymmetry": 0.1, "Vzz_axis": "towards a neighbouring O", "isotope": "14N", "quadrupole_coupling_size_MHz": 6.15, "highest_NQR_line_MHz": 4.77}, "N2": {"Vzz_1e21_V_per_m2": 0.9, "asymmetry": 0.51, "Vzz_axis": "towards a neighbouring O", "isotope": "14N", "quadrupole_coupling_size_MHz": 0.443, "highest_NQR_line_MHz": 0.389}, "N3": {"Vzz_1e21_V_per_m2": 1.48, "asymmetry": 0.04, "Vzz_axis": "towards a neighbouring O", "isotope": "14N", "quadrupole_coupling_size_MHz": 0.733, "highest_NQR_line_MHz": 0.557}, "O1": {"Vzz_1e21_V_per_m2": 20.4, "asymmetry": 0.98, "isotope": "17O", "quadrupole_coupling_size_MHz": 12.6, "highest_NQR_line_MHz": 3.36}, "O2": {"Vzz_1e21_V_per_m2": 22.4, "asymmetry": 0.44, "isotope": "17O", "quadrupole_coupling_size_MHz": 13.8, "highest_NQR_line_MHz": 4.01}, "O3": {"Vzz_1e21_V_per_m2": -4.85, "asymmetry": 0.51, "isotope": "17O", "quadrupole_coupling_size_MHz": 3.0, "highest_NQR_line_MHz": 0.861}, "O4": {"Vzz_1e21_V_per_m2": -21.2, "asymmetry": 0.89, "isotope": "17O", "quadrupole_coupling_size_MHz": 13.1, "highest_NQR_line_MHz": 3.53}, "O5": {"Vzz_1e21_V_per_m2": 22.6, "asymmetry": 0.27, "isotope": "17O", "quadrupole_coupling_size_MHz": 14.0, "highest_NQR_line_MHz": 4.13}, "O6": {"Vzz_1e21_V_per_m2": 19.9, "asymmetry": 0.82, "isotope": "17O", "quadrupole_coupling_size_MHz": 12.3, "highest_NQR_line_MHz": 3.36}, "O7": {"Vzz_1e21_V_per_m2": 19.8, "asymmetry": 0.56, "isotope": "17O", "quadrupole_coupling_size_MHz": 12.2, "highest_NQR_line_MHz": 3.48}}}, "structure": {"cell": {"a": 13.255, "b": 23.803, "c": 6.054}, "sites": [["Be", "8a", 0, 0, -0.0058], ["N", "16b", 0.0111, 0.1787, 0.6482], ["N", "16b", 0.1006, 0.4414, 0.2096], ["N", "16b", 0.0979, 0.0569, 0.274], ["O", "16b", 0.0138, 0.0724, 0.334], ["O", "16b", 0.0315, 0.4429, 0.3557], ["O", "16b", 0.0424, 0.1761, 0.483], ["O", "16b", 0.0729, 0.3247, 0.5986], ["O", "16b", 0.1031, 0.0182, 0.1189], ["O", "16b", 0.1119, 0.2351, 0.8873], ["O", "16b", 0.1227, 0.1443, 0.8923]], "relaxed_in": "r²SCAN+rVV10", "starting_structure": "a calculated one from the Open Quantum Materials Database"}, "ground_state": {"method": "r²SCAN+rVV10", "program": "dft", "energy_above_hull_meV_per_atom": 31, "magnetic_order": "none"}, "notes_on_the_results": {"notes": ["By Löwdin's projections, N1's p orbital along the axis of Vzz holds 1.15 electrons, and the two across it 0.83 each on average; N2's p orbital along the axis of Vzz holds 0.98 electrons, and the two across it 1.06 each on average; N3's p orbital along the axis of Vzz holds 0.98 electrons, and the two across it 1.07 each on average. These counts move charge from anions to cations, so they compare only between sites with like neighbours, and to about 0.03 electron. In our tests such counts followed large changes of a gradient, but not always those of about 10%.", "Where the asymmetry is near 1, Vzz's sign and axis say little.", "The remaining notes are on the crystal's structure and ground state.", "In our tests on crystals of molecules, so narrow a gap in r²SCAN+rVV10 was typically 25 to 40% narrower than HSE06's, which may itself be too narrow."]}, "run_times": {"this_property": ["r²SCAN+rVV10 single point with electric field gradients (42 atoms, 96 k-points): 47 s on 16 vCPUs (Intel Xeon).", "r²SCAN+rVV10 single point (42 atoms, 96 k-points): 28 s on 16 vCPUs (AMD EPYC).", "Together these used 20 vCPU-minutes."]}}